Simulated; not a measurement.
{"formula": "SrAgP", "space_group": "P6_3/mmc", "property": "point defect", "of": {"defect": "Fe on Ag's site"}, "method": {"name": "DD-RSH-CAM supercell at one k-point, with the atoms held where r²SCAN left them after a search in PBEsol, and corrected for its size", "program": "VASP 6.6.1, with our DFT code for the band gap and the permittivities, our DFT code for the step to the valence-band top, and pydefect 0.10.1 for the correction", "known_error": "Only four levels of V to Ni in semiconductors were checked, which were 0.5 eV from measured ones on average and up to 1.2. Any check of this hybrid's levels against measurement, here or in the notes, used r²SCAN's step from the supercell's highest filled level to the valence-band top. None was repeated with the hybrid's own step, which is used here. That step is calculated in our DFT code, and is taken to be the same in VASP."}, "notes": ["Charges from +3 to −3 were calculated, in a supercell of 48 atoms whose images lie 11.3 Å apart. There, at one mean-value k-point, away from Γ, VASP relaxed 36 defect structures with PBEsol, and then, with r²SCAN, the best at each charge that the defect held. A relaxation stops, often at its first step in the second functional, once it is predicted to gain under 4 meV more in the first or 8 meV in the second, and that gain is counted. One that runs out of steps may have up to 50 meV left. The size correction (after Kumagai and Oba) uses a static permittivity of 20 to 24 by axis.", "Where Fe has a partly filled d or f shell, its levels are less sure, since its structures and spins come from semilocal functionals, and a hybrid too can misplace such a shell.", "Only the nearest neighbours are listed, so longer bonds may be left out."], "caution": "Some of these results are doubtful; see the notes after them.", "values": {"host_band_gap_eV": 0.85, "stable_charges": [1, 0], "transition_levels": [{"charges": "+1/0", "above_valence_band_eV": null, "below_conduction_band_eV": null}]}, "structure": {"cell": {"a": 4.407, "c": 8.321}, "sites": [["Sr", "2a", 0, 0, 0], ["Ag", "2c", "1/3", "2/3", 0.25], ["P", "2d", "1/3", "2/3", 0.75]], "relaxed_in": "r²SCAN", "starting_structure": "a measured one from the Crystallography Open Database"}, "ground_state": {"method": "r²SCAN", "program": "our DFT code", "energy_above_hull_meV_per_atom": 0, "magnetic_order": "none"}, "notes_on_the_results": {"notes": ["VASP then ran DD-RSH-CAM on four of the defect's structures and on the perfect cell, with the atoms held. Those are the states that were stable in r²SCAN or might become so, with any other spin that lay lowest in PBEsol but that neither of the two could hold, and the hybrid hasn't tested any other charge. The valence-band top is the perfect cell's highest level, moved by DD-RSH-CAM's own step from its k-point to the true top, and the gap of 0.8 eV is DD-RSH-CAM's by our DFT code. The step from the perfect cell's highest filled level to the valence-band top is 0.59 eV, by two DD-RSH-CAM runs in our DFT code on r²SCAN's structures: the perfect supercell at its one k-point, and the crystal's own cell on a k-mesh. Having only one k-point shifts that level, usually downwards through the exact exchange, and counting the step from it cancels that error. DD-RSH-CAM's share of exact exchange falls from 100% at short range to 9% at long range, which is the inverse of the crystal's electronic permittivity, and is half way between at 0.4 Å.", "A carrier is widely spread in the hybrid. In so small a cell its exchange with itself and the size correction then make its level too deep, so that isn't settled.", "As the Fermi level rises through the gap, the defect's charge goes from +1 to 0. (+1/0) isn't settled, and came out 0.71 eV above the valence-band top and 0.14 eV below the conduction-band bottom. No negative state was found to be stable in the gap (though the crossing (0/−1) lies only 0.20 eV inside the conduction band).", "Counting from the valence-band top, the study from r²SCAN's energies, in HSE06's gap of 0.9 eV, has (+1/0) at 0.11 eV. That puts (+1/0) 0.78 eV below HSE06's conduction-band bottom.", "At a charge of +1, with four unpaired electrons and 97% of the atoms' spin on one Fe, it has 3 P at 2.36 Å, where Ag had 3 P at 2.54 Å. At a charge of 0, with three unpaired electrons and 94% of the atoms' spin on one Fe, it has 3 P at 2.36 to 2.39 Å, where Ag had 3 P at 2.54 Å.", "In DD-RSH-CAM some of the charge is in a band at a charge of +3, so that state is left out.", "At a charge of 0 a carrier has a wide orbital, which in so small a cell gains up to 0.16 eV too much by exchange with itself, so it may be bound that much less.", "The remaining notes are on the crystal's structure and ground state.", "At its size, the gap in r²SCAN is typically 20 to 40% too narrow, by our tests, and can be under half the real one."]}, "run_times": {"this_property": ["Our DFT code, r²SCAN DFPT permittivity and Born charges with their ground state (6 atoms, 405 k-points, further k-points of its own for the field's response): 79 s on 4 vCPUs (Intel Xeon Platinum 8488C).", "Our DFT code, RPA@r²SCAN dielectric matrix at one q-point with its ground state (6 atoms, 4 k-points, 1,256 empty bands, 150 eV screening cutoff): 8 s on 16 vCPUs (AMD EPYC).", "Our DFT code, DD-RSH-CAM single point (6 atoms, 144 k-points): 25 s on 16 vCPUs (AMD EPYC).", "Our DFT code, DD-RSH-CAM's screened stand-in single point with band energies (6 atoms, 144 k-points, bands at 1 k-point): 34 s on 16 vCPUs (AMD EPYC).", "Our DFT code, r²SCAN single point (6 atoms, 75 k-points): 5 s on 4 vCPUs (AMD EPYC).", "Our DFT code, HSE06 single point with band energies (6 atoms, 144 k-points, bands at 1 k-point): 20 s on 16 vCPUs (AMD EPYC).", "Our DFT code, r²SCAN single point with band energies (6 atoms, 196 k-points, bands at 4 k-points): 8 s on 4 vCPUs (AMD EPYC).", "Our DFT code, r²SCAN DFPT Γ-point phonons, permittivity and Born charges with their ground state (6 atoms, 405 k-points, further k-points of its own for the field's response): 49 s on 16 vCPUs (AMD EPYC).", "pydefect, finite-size charge corrections, 41 runs: 2 to 3 s each on 4 vCPUs, summing to 94 s.", "Our DFT code, DD-RSH-CAM single point of the perfect supercell for the step to the valence-band top (48 atoms, 1 k-point): 42 s on 16 vCPUs (Intel Xeon).", "Our DFT code, DD-RSH-CAM single point with band edges for the step to the valence-band top (6 atoms, 147 k-points): 28 s on 16 vCPUs (Intel Xeon).", "Its runs, timed or not, include those on the perfect crystal, and the semilocal search for the defect's structures."]}}